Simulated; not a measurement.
{"formula": "NdZnSn", "space_group": "P6_3/mmc", "property": "surface energy and work function", "of": {"face": "(0 0 0 1)", "termination": "half a plane of Nd, with Sn at 1.95 Å beneath it as cut"}, "method": {"name": "r²SCAN on a slab", "program": "our DFT code", "known_error": "In our r²SCAN tests, work functions were 0.2 eV too low on average and up to 0.7 (37 faces of 16 crystals), and five elements' mean surface energies within 21% of measurement; compounds' are untested."}, "notes": ["The surface stress is rough: in our test on one face of a metal, it went from 0.8 to 1.9 N/m with the mesh and the thickness.", "The cut leaves half of one plane on each side, and a face that ends in a whole plane can have very different values.", "The cut breaks 16.9 Nd–Sn (3.26 Å) and 16.9 Nd–Zn (3.71 Å) bonds per nm², for the two new faces together.", "The slab is bare and stoichiometric. A learned potential (PET-OMat) chose its cut and starting positions, from which r²SCAN relaxed it. A reconstruction may have been missed, and no other thickness was tried.", "The values leave out spin–orbit coupling.", "The remaining notes are on the crystal's structure and ground state.", "Nd is calculated as trivalent, with its 4f electrons held in the core, so their moment and levels are left out. Its PAW file is pslibrary's, regenerated with an added f projector that was set by agreement with VASP.", "The ground state's values with spin–orbit coupling are our DFT code's without it, plus the changes that VASP finds in r²SCAN, since our DFT code can't add it with our PAW files that hold 4f electrons in the core."], "values": {"surface_energy_J_per_m2": 1.25, "work_function_eV": 1.96, "tensile_surface_stress_averaged_over_directions_N_per_m": -0.3, "outer_atoms_move_out_from_slab_middle_A": {"Nd": -0.44}}, "structure": {"cell": {"a": 4.525, "c": 16.768}, "sites": [["Nd", "2a", 0, 0, 0], ["Nd", "2b", 0, 0, 0.25], ["Zn", "4f", "1/3", "2/3", 0.1571], ["Sn", "4f", "1/3", "2/3", 0.6164]], "relaxed_in": "r²SCAN", "starting_structure": "a calculated one from the Materials Project", "slab": {"atoms": 24, "thickness_A": 16.8, "surface_cell": {"a": 4.53, "b": 7.84, "gamma": 90.0}}}, "ground_state": {"method": "r²SCAN", "program": "our DFT code", "energy_above_hull_meV_per_atom": 0, "magnetic_order_without_4f_moments": "none"}, "notes_on_the_results": {"notes": ["Another cut of this face gives 1.32 J/m², as the mean of its two sides."]}, "run_times": {"this_property": ["The learned potential PET-OMat, first guess at the structure, which DFT may not use (12 atoms): 14 s on 4 vCPUs (AMD EPYC).", "The learned potential PET-OMat, screening and relaxations of candidate slabs, 3 runs (at most 112 atoms): from 26 s (1 face) to 6.8 min (14 faces) on 16 vCPUs, summing to 8.1 min.", "Our DFT code, r²SCAN relaxation in a fixed cell, 6 runs (cell with vacuum): from 14 s (12 atoms, 64 k-points, 5 steps) to 2.7 min (48 atoms, 16 k-points, 6 steps) on 16 vCPUs, summing to 7.6 min.", "Our DFT code, r²SCAN single point, 8 runs: from 21 s (24 atoms, 336 k-points) to 1.8 min (36 atoms, 48 k-points, cell with vacuum) on 16 vCPUs, summing to 7.2 min.", "Our DFT code, r²SCAN single point, 2 runs (12 atoms): 35 s (576 k-points) and 53 s (144 k-points, cell with vacuum) on 4 vCPUs (Intel Xeon).", "Together these used 6.2 vCPU-hours.", "These runs were for 6 cuts of its faces together."]}}